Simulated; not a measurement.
{"formula": "CaMnO3", "space_group": "R-3", "property": "altermagnetism and spin splitting", "method": {"name": "r²SCAN+U (U = 1.7 eV on Mn)", "program": "dft", "known_error": "Its classing of a given order agreed with a second analysis for all 137 antiferromagnets in our tests, so it is as sure as the calculated order and structure."}, "notes": ["The remaining notes are on the crystal's structure and ground state.", "In our tests on oxides, the gap in r²SCAN with a U missed measured ones by 0.5 eV on average, and was about as often too wide as too narrow.", "r²SCAN+U can choose the wrong magnetic order, or give one to a crystal that really has none."], "caution": "The crystal's structure or ground state is in some doubt; see the notes after the results.", "structure": {"cell": {"a": 5.159, "c": 15.006}, "sites": [["Ca", "6c", 0, 0, 0.1341], ["Mn", "6c", 0, 0, 0.3381], ["O", "18f", 0.0115, 0.3972, 0.9286]], "relaxed_in": "r²SCAN+U (U = 1.7 eV on Mn)", "starting_structure": "a calculated one from the Open Quantum Materials Database"}, "values": {"is_altermagnet": false, "largest_spin_moment_within_a_sphere_μB": 2.64}, "measured": ["Measured on CaMnO3 (Pnma): ordered moment 2.6 μB (for Mn).", "Measured on CaMnO3 (perovskite, Pnma): ordered moment 2.7 μB (for Mn, 97% of Mn as Mn4+)."], "ground_state": {"method": "r²SCAN+U", "program": "dft", "energy_above_hull_meV_per_atom": 52, "magnetic_order": "antiferromagnetic"}, "notes_on_the_results": {"notes": ["In the calculated order, spins are opposed in all of the Mn–Mn pairs at 2.98 Å. The real crystal's pattern can be another.", "It isn't an altermagnet, since an inversion takes one spin's atoms to the other's, which makes the two spins' bands the same at every k-point. None of the orders that were searched is one.", "The remaining notes are on the crystal's structure and ground state.", "Another structure of this formula, one from the Materials Project in space group Pnma, lies 40 meV per atom below the crystal."]}}